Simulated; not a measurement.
{"formula": "Zn4MnS5", "space_group": "Cm", "property": "surface energy and band edges", "of": {"face": "(0 1 0)", "termination": "Zn4MnS5, with Zn4MnS5 at 1.91 Å beneath it as cut"}, "method": {"name": "r²SCAN on a slab, with HSE06 for the band edges that are marked so", "program": "dft", "known_error": "Magnets with a gap are untested, and on ten faces of other crystals ionisation energies were on average 0.8 eV too low in r²SCAN and 0.4 eV off in HSE06, and up to 1.7 and 1.1 too low."}, "notes": ["The slab was started in the crystal's magnetic order, and no other was tried at the face.", "The moments are sizes, for each element's outermost atoms, however deep those lie. Each is within a sphere whose radius is about 0.4 of its atom's shortest bond, so a change in that bond at the face changes the value by that alone.", "The cut breaks 7.7 Zn–S (2.34 Å) and 1.9 Mn–S (2.39 Å) bonds per nm², for the two new faces together.", "The slab's atoms weren't shaken in DFT, so any distortion that orders the orbitals at the face may have been missed. In our tests with a U on six faces whose ions have a choice of orbitals, shaking lowered two surface energies, by 12 and 23%.", "The slab is bare and stoichiometric. A learned potential (PET-OMat) chose its cut and starting positions, from which r²SCAN relaxed it, with its middle held. A reconstruction may have been missed.", "The remaining notes are on the crystal's structure and ground state.", "r²SCAN can choose the wrong magnetic order, or give one to a crystal that really has none."], "caution": "The crystal's structure or ground state is in some doubt; see the notes after the results.", "structure": {"cell": {"a": 12.731, "b": 3.821, "c": 9.411, "beta": 119.36}, "sites": [["Zn", "2a", 0, 0, 0], ["Zn", "2a", 0.1998, 0, 0.7963], ["Zn", "2a", 0.403, 0, 0.606], ["Zn", "2a", 0.6042, 0, 0.4028], ["Mn", "2a", 0.8016, 0, 0.2006], ["S", "2a", 0.0068, 0, 0.2525], ["S", "2a", 0.1969, 0, 0.0427], ["S", "2a", 0.4002, 0, 0.8524], ["S", "2a", 0.6003, 0, 0.6488], ["S", "2a", 0.804, 0, 0.4582]], "relaxed_in": "r²SCAN", "starting_structure": "a guess, made by putting other elements into another crystal's structure, and relaxing or resizing it with learned potentials", "slab": {"atoms": 180, "thickness_A": 17.2, "surface_cell": {"a": 11.54, "b": 18.82, "gamma": 74.1}}}, "values": {"surface_energy_J_per_m2": 0.57, "ionisation_energy_eV": 6.12, "electron_affinity_eV": 3.54, "ionisation_energy_hse06_eV": 6.68, "electron_affinity_hse06_eV": 3.33, "gap_at_face_eV": 2.58, "tensile_surface_stress_averaged_over_directions_N_per_m": 0.2, "outer_atoms_move_out_from_slab_middle_A": {"S": 0.13, "Zn": -0.44, "Mn": -0.37}, "moment_within_spheres_of_topmost_atoms_μB": {"Mn": 4.15}, "their_moment_within_spheres_in_the_crystal_μB": {"Mn": 4.14}}, "ground_state": {"method": "r²SCAN", "program": "dft", "energy_above_hull_meV_per_atom": 9, "magnetic_order": "antiferromagnetic"}, "notes_on_the_results": {"notes": ["The remaining notes are on the crystal's structure and ground state.", "Without a U, the gap in r²SCAN of a compound with moments on an open d shell can be several times too narrow."]}, "run_times": {"this_property": ["The learned potential PET-OMat, first guess at the structure, which DFT may not use (20 atoms): 8 s on 4 vCPUs (Intel Xeon).", "The learned potential PET-OMat, screening and relaxations of candidate slabs, 7 runs: from 9 s (at most 96 atoms) to 5.5 min (at most 96 atoms, 12 faces) on 16 vCPUs, summing to 10 min.", "r²SCAN relaxation in a fixed cell, 6 runs (spin-polarised, cell with vacuum): from 3.4 min (120 atoms, 2 k-points, 4 steps) to 13 min (180 atoms, 4 k-points, 4 steps) on 16 vCPUs (Intel Xeon), summing to 39 min.", "r²SCAN single point, 20 runs (spin-polarised): from 15 s (20 atoms, 52 k-points) to 55 min (60 atoms, 56 k-points, cell with vacuum) on 16 vCPUs, summing to 2.6 h.", "r²SCAN single point with band energies, 4 runs (spin-polarised): from 21 s (20 atoms, 24 k-points, bands at 1 k-point) to 33 min (180 atoms, 4 k-points, bands at 14 k-points, cell with vacuum) on 16 vCPUs (Intel Xeon), summing to 82 min.", "HSE06 single point with band energies (20 atoms, 24 k-points, bands at 1 k-point, spin-polarised): 83 s on 16 vCPUs (Intel Xeon).", "HSE06 single point, 3 runs (120 atoms, spin-polarised, cell with vacuum): from 3.6 min (1 k-point) to 11 min (2 k-points) on 16 vCPUs, summing to 22 min.", "Together these used 83 vCPU-hours.", "These runs were for 5 cuts of its faces together."]}}